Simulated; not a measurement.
{"subject": "Diffusion of one Pt adatom at an A step (with a square microfacet) of Ni(111)", "series": ["Adatoms at an A step (with a square microfacet) of Ni(111), in which the adatom changes", "Pt adatoms at an A step (with a square microfacet) of metals' close-packed faces, in which the substrate's metal changes"], "substrate": "The cell has Ni₈₀ and one adatom, in 10.05 × 10.36 Å at 90°, and is 24.1 Å high. It was cut from the fcc crystal (a = 3.554 Å in RPBE), with close-packed rows along x, and its lowest 40 atoms are held. The slab is the vicinal (3 2 2) face, whose straight steps have no kinks and lie only four or five rows apart. In RPBE the slab's moments of over 0.3 μB are all parallel. The clean slab was relaxed in each semilocal method, also from one random shake, which found nothing lower by over 0.02 eV. No other reconstruction was tried, whatever the real face does.", "method": {"RPBE": "Plane-wave PAW in the DFT code, with a cutoff of 420 eV (the middle of a smooth one), 3 × 3 k-points centred on Γ, Gaussian smearing of 0.15 eV extrapolated to zero, and a dipole correction. Spin is collinear, with a free moment. Each site and saddle is converged to 0.03 eV/Å on DFT's own forces, and each saddle's DFT curvature along its path is negative or nearly zero, unless a doubt says otherwise. Forces had an SCF tolerance of 1e-6 eV an atom, which is looser than the default. Each energy had the default, and the program's search for lower electronic states. In a magnetic slab that search keeps the order of the slab's moments.", "r²SCAN+rVV10": "Converged in the same way at its own lattice constant (-2.5%), with a cutoff of 570 eV. RPBE's points didn't give its barriers, so it had a search of its own, from those paths.", "search": "The learned potential PET-OMat-S v1.0.0, corrected to this case's 98 RPBE points, proposed the structures. From 18 unlike places it found 6 sites and traced 3 paths between sites, and 3 exchanges with one surface atom, of which DFT followed the lowest if it came within about 0.6 eV of the hops. Every energy here is DFT's, but which sites a saddle joins, and the stability of each point in other directions, rest on that corrected potential.", "left_out": "The energies have no zero-point or thermal part, and no spin–orbit coupling. The cell is neutral, and the surface has no defects but those named."}, "known_errors": ["Against 5 measured barriers along steps, r²SCAN+rVV10's median error is 35% (0.27 eV), and against 10 measured Ehrlich–Schwoebel barriers it is 0.15 eV (120% of their mean size), with 0.68 eV the worst. PBEsol's are 39% and 136%, and RPBE's 30% and 98%. Always guessing the median measured value would err by 18% and 0.05 eV (44%), so both miss our marks. It was noticed afterwards that one measured descent probably counts from a trap at the step's brink. Counted so, r²SCAN+rVV10's median error falls to 0.10 eV (85%), which still misses. Real steps have kinks, at which descent can be easier. On flat faces, mostly of metals, r²SCAN+rVV10's barriers have a median error of 26% against 87 measurements, which misses our mark of 20%.", "Against 26 measured adsorption energies of metal atoms, nearly all on metals, r²SCAN+rVV10's median error is 26% (0.53 eV; always guessing the measured median gives 15%), and it binds too strongly in 21. That misses our mark of 10%.", "A harder search from other starts, begun on another potential, was made for 7 random cases of this sort (1 slower one had not ended, and may do worse). It changed none of 27 barriers by over 0.03 eV, and 1 more had a value in only one of the searches. Rearranged structures are only met by chance, and it met one over 0.1 eV below the usual search's lowest in none of those cases.", "In 4 random cases at steps, one more layer with a finer k-mesh and more vacuum changed barriers by a mean of 0.02 eV (4% of their mean size) and at most 0.05 eV, and adsorption energies by a mean of 0.01 eV (1% or less of their mean size) and at most 0.01 eV. It changed one case's Ehrlich–Schwoebel barriers by more, from +0.09 to -0.06 eV by a hop, and from -0.07 to -0.16 by exchange. Wider terraces weren't tried. "], "meanings": "An adsorption energy is from the clean slab and the free atom, and is negative where the atom binds. The terrace's hop runs along the step, between the first and second rows behind the edge's own. A barrier for descending counts from the lowest site at the brink, or from the terrace's if the brink has none. An Ehrlich–Schwoebel barrier is the descent's saddle less that of the terrace's hop. In an exchange the adatom takes the place of an atom of the edge, and pushes it out to the step's foot. Exchange on the terrace and along the foot isn't covered, though on some (100) faces it is the terrace's easier move.", "energies_eV": {"barrier for hopping on the terrace": {"RPBE": 0.083, "r²SCAN+rVV10": 0.129}, "barrier for hopping along the step's foot": {"RPBE": 0.476, "r²SCAN+rVV10": 0.628}, "barrier for descending by a hop": {"RPBE": 0.656, "r²SCAN+rVV10": 0.746}, "Ehrlich–Schwoebel barrier, by a hop": {"RPBE": 0.451, "r²SCAN+rVV10": 0.619}, "barrier for descending by exchange": {"RPBE": 0.223, "r²SCAN+rVV10": 0.092}, "Ehrlich–Schwoebel barrier, by exchange": {"RPBE": 0.018, "r²SCAN+rVV10": -0.036}, "energy at the step's foot, from the terrace": {"RPBE": -0.981, "r²SCAN+rVV10": -1.315}, "adsorption energy at the step's foot": {"RPBE": -5.027, "r²SCAN+rVV10": -6.333}}, "rates_per_second": {"about": "At 25, 100, 250 and 400 °C, for crossing one copy of that saddle from the site that its barrier counts from, by transition-state theory with no tunnelling or recrossing. Every method takes RPBE's prefactors, which treat the adatom alone, on a held slab, as a quantum harmonic oscillator. The prefactors haven't been checked against measurements, and an error of 0.1 eV in a barrier changes a rate 49-fold at 25 °C and 5.6-fold at 400 °C.", "hopping on the terrace": {"prefactor": "1.4e12, 1.4e12, 1.4e12, 1.4e12 (from vibrations of 1.8, 1.9 and 4.1 THz at the site, and 2.4 and 4.1 THz across the saddle)", "RPBE": "5.7e10, 1.1e11, 2.3e11, 3.5e11", "r²SCAN+rVV10": "9.6e9, 2.6e10, 8.3e10, 1.6e11"}, "hopping along the step's foot": {"prefactor": "2.6e12, 2.6e12, 2.5e12, 2.5e12 (from vibrations of 2.3, 2.9 and 3.6 THz at the site, and 2.5 and 3.8 THz across the saddle)", "RPBE": "2.3e4, 9.5e5, 6.6e7, 6.9e8", "r²SCAN+rVV10": "6.2e1, 8.4e3, 2.3e6, 5.1e7"}, "descending by a hop": {"prefactor": "1.5e12, 1.5e12, 1.5e12, 1.5e12 (from vibrations of 1.8, 2.0 and 4.2 THz at the site, and 2.5 and 4.1 THz across the saddle)", "RPBE": "1.2e1, 2.1e3, 7.3e5, 1.9e7", "r²SCAN+rVV10": "3.7e-1, 1.3e2, 9.9e4, 3.9e6"}, "descending by exchange": {"prefactor": "1.4e12, 1.4e12, 1.4e12, 1.4e12 (assumed to be that for hopping on the terrace, so these rates may be tenfold off or more)", "RPBE": "2.5e8, 1.4e9, 1.0e10, 3.1e10", "r²SCAN+rVV10": "4.0e10, 8.3e10, 1.9e11, 3.0e11"}}, "sites_and_saddles_in_RPBE": {"terrace site": {"nearest_neighbours_A": "1 Ni at 2.43, 2 Ni at 2.44", "distance_beyond_the_edge's_row_A": -3.55, "height_over_the_edge's_row_A": 2.01, "most_displaced_atom_of_the_slab": "Ni, by 0.06 Å", "adatom's_Bader_charge_e": -0.4, "adatom's_Hirshfeld_moment_muB_along_the_top_layer's": 0.39, "change_in_the_work_function_eV": -0.12, "atoms_around_the_adatom_A": "Pt 0.00 0.00 0.00; Ni 1.29 0.33 -2.04; Ni -1.30 0.33 -2.03; Ni -0.01 -1.85 -1.60; Ni -0.01 2.44 -2.46; Ni 2.51 -1.80 -1.61; Ni -2.53 -1.81 -1.61"}, "saddle on the terrace": {"energy_over_the_terrace_site_eV": 0.083, "nearest_neighbours_A": "1 Ni at 2.39, 1 Ni at 2.40, 1 Ni at 2.67, 1 Ni at 2.84", "distance_beyond_the_edge's_row_A": -3.1, "height_over_the_edge's_row_A": 1.97, "most_displaced_atom_of_the_slab": "Ni, by 0.15 Å", "adatom's_Bader_charge_e": -0.41, "adatom's_Hirshfeld_moment_muB_along_the_top_layer's": 0.4, "change_in_the_work_function_eV": -0.11, "adatom's_rough_share_of_the_motion_along_the_path": 0.94, "atoms_around_the_adatom_A": "Pt 0.00 0.00 0.00; Ni 0.60 0.84 -2.16; Ni -0.78 -1.48 -1.71; Ni 1.74 -1.30 -1.56; Ni -1.90 0.73 -1.99; Ni 0.54 -3.48 -1.31; Ni 3.09 0.77 -2.10; Ni -0.70 2.90 -2.52; Ni -3.25 -1.38 -1.67; Ni 0.55 -1.07 -3.82"}, "site at the brink": {"energy_over_the_terrace_site_eV": -0.122, "nearest_neighbours_A": "3 Ni at 2.43", "distance_beyond_the_edge's_row_A": -0.64, "height_over_the_edge's_row_A": 1.97, "most_displaced_atom_of_the_slab": "Ni, by 0.07 Å", "adatom's_Bader_charge_e": -0.43, "adatom's_Hirshfeld_moment_muB_along_the_top_layer's": 0.46, "change_in_the_work_function_eV": -0.04, "atoms_around_the_adatom_A": "Pt 0.00 0.00 0.00; Ni -1.29 -1.06 -1.76; Ni 1.29 -1.06 -1.76; Ni 0.00 1.10 -2.17; Ni 2.52 1.06 -2.15; Ni -2.52 1.06 -2.15; Ni 0.00 -0.82 -3.87"}, "saddle of the descent by a hop": {"energy_over_the_terrace_site_eV": 0.534, "nearest_neighbours_A": "2 Ni at 2.35", "distance_beyond_the_edge's_row_A": 1.09, "height_over_the_edge's_row_A": 1.67, "most_displaced_atom_of_the_slab": "Ni, by 0.11 Å", "adatom's_Bader_charge_e": -0.39, "adatom's_Hirshfeld_moment_muB_along_the_top_layer's": 0.56, "change_in_the_work_function_eV": 0.09, "adatom's_rough_share_of_the_motion_along_the_path": 0.97, "atoms_around_the_adatom_A": "Pt 0.00 0.00 0.00; Ni -1.34 0.71 -1.79; Ni 1.34 0.71 -1.79; Ni 0.00 2.79 -2.21; Ni 1.26 -1.19 -3.42; Ni -1.26 -1.19 -3.42; Ni 0.00 0.93 -3.91"}, "saddle of the descent by exchange": {"energy_over_the_terrace_site_eV": 0.101, "nearest_neighbours_A": "1 Ni at 2.39, 1 Ni at 2.45, 1 Ni at 2.55, 1 Ni at 2.57", "distance_beyond_the_edge's_row_A": -0.48, "height_over_the_edge's_row_A": 1.44, "most_displaced_atom_of_the_slab": "Ni, by 1.30 Å, with its neighbours 1 Ni at 2.24, 1 Ni at 2.31, 1 Pt at 2.39, 1 Ni at 2.54, 1 Ni at 2.58 Å", "adatom's_Bader_charge_e": -0.5, "adatom's_Hirshfeld_moment_muB_along_the_top_layer's": 0.41, "change_in_the_work_function_eV": 0.03, "adatom's_rough_share_of_the_motion_along_the_path": 0.35, "atoms_around_the_adatom_A": "Pt 0.00 0.00 0.00; Ni 0.92 -1.86 -1.18; Ni -1.03 1.42 -1.71; Ni 1.50 1.30 -1.61; Ni -2.13 -0.70 -1.24; Ni 2.93 -0.71 -1.25; Ni -0.98 -0.56 -3.36; Ni 1.49 -0.58 -3.30; Ni 0.26 3.46 -2.11; Ni -3.51 1.35 -1.69; Ni 0.26 1.59 -3.81; Ni 0.17 -2.77 -3.08"}, "site at the step's foot": {"energy_over_the_terrace_site_eV": -0.981, "nearest_neighbours_A": "2 Ni at 2.50, 2 Ni at 2.52, 1 Ni at 2.55", "distance_beyond_the_edge's_row_A": 2.22, "height_over_the_edge's_row_A": 0.09, "most_displaced_atom_of_the_slab": "Ni, by 0.06 Å", "adatom's_Bader_charge_e": -0.47, "adatom's_Hirshfeld_moment_muB_along_the_top_layer's": 0.4, "change_in_the_work_function_eV": 0.01, "atoms_around_the_adatom_A": "Pt 0.00 0.00 0.00; Ni 1.30 0.21 -2.12; Ni -1.31 0.21 -2.12; Ni 1.27 2.12 -0.48; Ni -1.28 2.12 -0.48; Ni 0.00 -1.91 -1.69; Ni 0.00 2.37 -2.59; Ni 2.52 -1.91 -1.72; Ni -2.53 -1.91 -1.72"}, "saddle along the step's foot": {"energy_over_the_terrace_site_eV": -0.504, "nearest_neighbours_A": "1 Ni at 2.40, 1 Ni at 2.52, 2 Ni at 2.57", "distance_beyond_the_edge's_row_A": 2.63, "height_over_the_edge's_row_A": 0.04, "most_displaced_atom_of_the_slab": "Ni, by 0.19 Å", "adatom's_Bader_charge_e": -0.44, "adatom's_Hirshfeld_moment_muB_along_the_top_layer's": 0.37, "change_in_the_work_function_eV": 0.0, "adatom's_rough_share_of_the_motion_along_the_path": 0.89, "atoms_around_the_adatom_A": "Pt 0.00 0.00 0.00; Ni 0.00 0.66 -2.30; Ni 0.00 2.46 -0.54; Ni -1.25 -1.48 -1.68; Ni 1.26 -1.48 -1.68; Ni -2.51 0.64 -2.11; Ni 2.52 0.64 -2.11; Ni -2.51 2.53 -0.53; Ni 2.52 2.54 -0.53; Ni 0.00 -3.63 -1.32; Ni -1.26 2.78 -2.63; Ni 1.27 2.79 -2.63; Ni 0.00 -1.18 -3.91"}}, "clean_surface": {"work_function_eV": {"RPBE": 4.68, "r²SCAN+rVV10": 4.78}, "largest_Hirshfeld_moment_of_an_atom_muB": {"RPBE": 0.77, "r²SCAN+rVV10": 0.92}}, "free_atom": {"moment_muB": {"RPBE": 2.0, "r²SCAN+rVV10": 2.0}}, "run_times": ["r²SCAN+rVV10 relaxation of a bulk metal in the DFT code (1 atoms): 9 s on 8 vCPUs (AMD EPYC).", "r²SCAN+rVV10 relaxation of a clean slab (80 atoms): 1,512 s on 16 vCPUs (Intel Xeon 6975P-C).", "RPBE relaxation of a bulk metal in the DFT code (1 atoms): 8 s on 8 vCPUs (AMD EPYC).", "RPBE relaxation of a clean slab, 2 runs (80 atoms): 69 to 337 s each on 16 vCPUs (AMD EPYC).", "search for sites and paths on the learned potential PET-OMat-S v1.0.0 (81 atoms): 310 s on 8 vCPUs (AMD EPYC).", "RPBE single points that steer the search in the DFT code, 8 runs (81 atoms): 136 to 352 s each on 16 vCPUs (AMD EPYC, AMD EPYC 9755, Intel Xeon).", "search for sites and paths on the learned potential PET-OMat-S v1.0.0, corrected to the DFT points so far, 6 runs (81 atoms): 186 to 453 s each on 8 vCPUs (AMD EPYC, Intel Xeon).", "RPBE points that settle a minimum, and its search for lower states, in the DFT code, 7 runs (81 atoms): 465 to 1,201 s each on 16 vCPUs (AMD EPYC, Intel Xeon).", "RPBE points that settle a saddle, and its search for lower states, in the DFT code, 5 runs (81 atoms): 622 to 2,018 s each on 16 vCPUs (Intel Xeon).", "RPBE single point of a clean slab, with the search for lower states, in the DFT code (80 atoms): 314 s on 16 vCPUs (AMD EPYC).", "RPBE states of a free atom in the DFT code (1 atoms): 24 s on 8 vCPUs (AMD EPYC).", "RPBE single points for the adatom's vibrations in the DFT code, 6 runs (81 atoms): 355 to 731 s each on 16 vCPUs (AMD EPYC, AMD EPYC 9755, Intel Xeon).", "r²SCAN+rVV10 single point of a clean slab, with the search for lower states, in the DFT code (80 atoms): 1,765 s on 16 vCPUs (AMD EPYC).", "r²SCAN+rVV10 states of a free atom in the DFT code (1 atoms): 323 s on 8 vCPUs (AMD EPYC).", "r²SCAN+rVV10 points that settle a minimum, and its search for lower states, in the DFT code, 4 runs (81 atoms): 1,135 to 2,550 s each on 16 vCPUs (AMD EPYC, Intel Xeon).", "r²SCAN+rVV10 points that settle a saddle, and its search for lower states, in the DFT code, 5 runs (81 atoms): 892 to 4,919 s each on 16 vCPUs (AMD EPYC, Intel Xeon).", "search for sites and paths on the learned potential PET-MAD-S v1.6.0, corrected to the DFT points so far, 4 runs (81 atoms): 272 to 1,079 s each on 8 vCPUs (AMD EPYC).", "r²SCAN+rVV10 single points that steer the search in the DFT code (81 atoms): 702 s on 16 vCPUs (Intel Xeon)."]}